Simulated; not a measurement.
{"material": "amorphous SiO₂/largely crystalline HfO₂ with an oxide layer of 75% Pr and 25% Sc", "family": "dipole layers between amorphous silica and largely crystalline hafnia", "design": {"dopant": "Pr", "codopant": "Sc", "share": 25}, "added_cations_1e14_per_cm2": {"Pr": 5.44, "Sc": 1.81}, "method": "Learned potentials made this structure. NEP89 quenched the two films, and PET-MAD relaxed them, and then, with every mass set to 25 u, melted the middle of the stack at 5000 K, held it at 3200 K for 4.5 ps, cooled it to 1400 K in 9 ps and then to 100 K, and relaxed it. r²SCAN in our DFT code at 500 eV (PAW, Γ point, dipole correction) then relaxed it for up to 12 steps, towards 0.12 eV/Å. Atoms tagged 0 stayed where the potentials put them, and those tagged 2 moved as one body. The undoped stacks' and crystalline oxides' values were calculated beforehand in our DFT code, with the same PAW files. A threshold shift is the vacuum step of a blank, which is the same stack with a layer of HfO₂, less this stack's. The learned potential is poor for open 4f shells, so it melted La in place of Pr, and only the DFT relaxation tells the two apart. There Pr is trivalent, with its 4f electrons held in the core, so their levels are left out of the gap.", "check_against_measurements": "This method missed its check: for six elements, differences between mean shifts were 0.32 V off, where 0.25 was allowed and predicting no change gives 0.44. That supports a large change's direction, and not its size. The other quantities are unchecked. No measured shift was compared for Pr. Measured with Sc alone, in other stacks: −0.05 V for a whole film of its oxide, with fixed charge taken out (Adachi et al., ECS Transactions 11(4), 157, 2007).", "limits": "There is no silicon channel, gate metal or fixed charge, and the layer was put at the interface by hand. The potentials have no explicit long-range electrostatics. PET-MAD's energies favour large dipoles more than r²SCAN's do, so it probably exaggerates differences between layers. The slab's free faces can set its gap. The melt's height is fixed by an assumed volume for each oxide, which the added thickness mostly repeats.", "note": "This is one small glass. Its step scatters from glass to glass by 0.6 to 1.2 V, depending on the layer, so only the mean of many is a prediction. A state's shares are as our DFT code divides it among the atoms, and another division would give other shares.", "caution": "Some of these results are doubtful; see the notes after them.", "zero_of_the_shifts": "The blank only adds HfO₂ to HfO₂, which should shift nothing, yet its vacuum step lies 0.26 ± 0.05 V from that of the stack with no layer, for an unknown cause. So the zero of these shifts is unsure by about that much, and those from the blank were mostly more negative than the measured ones.", "threshold_shift_of_all_cells_V": {"mean": -0.651, "standard_error": 0.072, "cells": 128, "mean_from_the_stack_with_no_layer": -0.387}, "r2SCAN": {"vacuum_step_hafnia_less_silica_eV": -0.583, "slab_gap_eV": 4.309, "highest_filled_state_shares": {"O": 0.95, "Si": 0.02, "Hf": 0.01, "Pr": 0.02, "Sc": 0.0}, "lowest_empty_state_shares": {"O": 0.42, "Si": 0.01, "Hf": 0.54, "Pr": 0.02, "Sc": 0.01}, "threshold_shift_V": -0.213, "largest_force_left_eV_per_angstrom": 0.688, "dopants": {"Pr": {"effective_coordination_number": 5.53, "oxygen_bond_angstrom": 2.398, "share_of_its_oxygens_on_Si": 0.36, "share_of_its_oxygens_on_Hf": 0.52}, "Sc": {"effective_coordination_number": 4.9, "oxygen_bond_angstrom": 2.077, "share_of_its_oxygens_on_Si": 0.0, "share_of_its_oxygens_on_Hf": 0.78}}, "Si_O_Si_bridges": 45, "oxygens_on_one_Si": 6, "O_O_bonds": 0}, "structure_from_the_learned_potentials": {"cell_angstrom": [10.5, 10.5, 29.0], "elements": "O Si O O Si O O O Si O O O Si Si O O Si O O Si Si Si O O O O O O O Si Si O O Si O Si Si O Si O O O O O O O Si O O Si O Si O Si O Si O O O Si O O O Si O O Si Si O O O O O O Hf O O Hf O Hf O Hf O O Hf O O O O O O Hf O O Hf Hf O O Hf O Hf O O O O O O Hf Hf Hf O Hf O Hf Hf O Hf O O O O Hf O O O Hf Hf O O Hf O O O Hf O O Hf O O O Hf O O O Pr O Sc Pr O O O O Sc O O Pr O Pr O O Pr O Pr O", "tags": "11101001111001111000000001101101110011010000100011111010011010010000101122212222121121212211212111112211211111222112112211221221122212111222122111111111111111111111", "positions_angstrom": [[0.487, 6.794, 13.009], [8.595, 9.97, 12.131], [6.013, 6.215, 9.267], [5.727, 4.44, 7.541], [4.069, 7.97, 12.009], [9.86, 3.636, 6.141], [4.069, 10.345, 7.879], [7.97, 7.275, 10.771], [0.503, 1.553, 12.083], [6.716, 3.732, 9.751], [4.878, 7.878, 13.376], [3.89, 1.062, 5.537], [5.192, 7.603, 6.325], [6.171, 1.145, 11.21], [1.171, 5.26, 10.747], [3.229, 5.768, 9.275], [1.673, 6.186, 9.453], [2.062, 2.992, 5.89], [9.553, 6.292, 6.299], [6.739, 4.906, 8.698], [4.602, 10.347, 6.334], [10.162, 10.208, 6.767], [0.714, 2.523, 8.077], [4.682, 3.587, 5.453], [3.867, 2.398, 7.796], [8.441, 9.077, 13.422], [2.041, 1.055, 12.542], [0.279, 1.008, 5.969], [8.991, 2.409, 9.622], [8.425, 8.476, 9.676], [3.622, 2.554, 6.176], [1.422, 7.565, 10.362], [4.778, 1.186, 12.148], [7.822, 6.017, 11.848], [6.201, 0.14, 6.502], [4.479, 6.776, 9.169], [1.403, 6.594, 11.705], [0.62, 1.389, 10.477], [4.22, 1.172, 8.821], [3.196, 0.951, 10.083], [7.399, 4.626, 5.565], [4.439, 8.884, 5.627], [8.222, 4.952, 8.012], [5.248, 6.187, 5.53], [5.659, 1.215, 9.654], [1.017, 6.368, 8.006], [5.783, 4.693, 5.948], [9.318, 7.638, 8.634], [8.553, 6.156, 13.375], [9.972, 6.194, 14.196], [3.34, 9.447, 11.977], [3.302, 0.524, 11.652], [9.654, 0.679, 12.564], [8.778, 4.847, 6.465], [7.047, 10.365, 11.639], [7.301, 9.563, 7.004], [8.658, 9.953, 6.226], [0.003, 4.763, 14.734], [2.873, 6.844, 12.366], [10.303, 7.266, 7.39], [7.213, 2.334, 11.684], [10.142, 0.188, 8.321], [4.367, 7.405, 7.695], [8.007, 3.283, 10.592], [7.586, 9.566, 8.607], [0.325, 8.695, 6.736], [10.347, 1.604, 9.088], [0.586, 2.57, 6.461], [0.23, 2.92, 12.818], [6.732, 8.081, 6.602], [9.215, 9.436, 10.714], [4.491, 7.773, 10.454], [8.717, 9.708, 21.533], [5.217, 6.985, 21.732], [1.718, 8.459, 23.118], [6.952, 8.336, 19.475], [3.459, 2.063, 23.542], [10.464, 0.623, 22.012], [5.21, 4.456, 21.535], [10.464, 5.872, 22.019], [0.77, 9.61, 15.017], [5.219, 8.458, 23.122], [10.486, 8.3, 19.672], [8.673, 5.619, 17.872], [6.965, 0.621, 22.019], [10.146, 7.157, 15.475], [6.963, 2.061, 23.547], [4.159, 4.183, 14.562], [10.467, 9.754, 23.485], [1.715, 6.984, 21.73], [5.317, 5.599, 17.855], [8.644, 4.22, 19.363], [1.714, 1.735, 21.726], [8.825, 0.245, 17.838], [8.711, 3.208, 23.123], [1.707, 9.442, 19.39], [3.44, 0.362, 19.861], [1.743, 2.846, 17.922], [6.998, 1.516, 18.051], [5.114, 0.198, 17.918], [1.712, 3.207, 23.119], [6.97, 9.754, 23.495], [10.467, 5.634, 19.855], [8.656, 2.774, 17.717], [3.467, 7.315, 23.542], [7.009, 3.643, 14.755], [5.301, 2.742, 17.747], [5.308, 4.227, 19.364], [10.422, 1.689, 18.1], [3.424, 6.822, 18.087], [10.464, 2.06, 23.543], [3.465, 5.872, 22.017], [8.716, 6.985, 21.731], [3.528, 1.686, 18.187], [1.705, 4.206, 19.454], [8.714, 1.738, 21.73], [10.45, 6.847, 18.195], [3.283, 1.988, 16.065], [3.469, 9.757, 23.493], [10.468, 7.312, 23.546], [10.398, 3.12, 19.587], [8.753, 9.463, 19.415], [5.222, 9.705, 21.537], [5.215, 1.734, 21.733], [3.32, 6.434, 16.053], [8.718, 8.458, 23.12], [6.964, 5.87, 22.02], [3.431, 5.608, 19.789], [6.811, 7.752, 16.056], [3.464, 0.621, 22.016], [6.955, 4.503, 23.496], [1.721, 9.706, 21.532], [1.76, 0.295, 17.81], [5.211, 3.209, 23.121], [6.969, 5.6, 19.862], [10.495, 0.363, 19.817], [5.131, 9.406, 19.474], [8.706, 4.457, 21.538], [6.969, 7.311, 23.547], [1.712, 4.456, 21.536], [6.981, 6.93, 17.989], [10.457, 4.503, 23.492], [3.46, 4.506, 23.493], [5.029, 8.138, 17.802], [8.977, 9.277, 15.623], [3.634, 9.774, 15.463], [5.44, 9.436, 16.225], [5.268, 2.234, 14.734], [1.671, 8.014, 17.785], [0.187, 1.748, 16.006], [6.766, 0.566, 16.008], [1.603, 5.46, 17.841], [1.864, 0.516, 15.78], [3.401, 8.306, 19.659], [6.996, 0.357, 19.787], [9.151, 2.867, 14.535], [6.978, 3.046, 19.579], [2.231, 4.188, 15.761], [8.594, 4.65, 11.249], [3.546, 3.114, 19.622], [5.825, 5.862, 14.468], [8.855, 8.124, 17.801], [2.329, 8.006, 14.727], [6.322, 5.722, 12.249]]}, "structure_after_r2SCAN": {"cell_angstrom": [10.5, 10.5, 29.0], "elements": "O Si O O Si O O O Si O O O Si Si O O Si O O Si Si Si O O O O O O O Si Si O O Si O Si Si O Si O O O O O O O Si O O Si O Si O Si O Si O O O Si O O O Si O O Si Si O O O O O O Hf O O Hf O Hf O Hf O O Hf O O O O O O Hf O O Hf Hf O O Hf O Hf O O O O O O Hf Hf Hf O Hf O Hf Hf O Hf O O O O Hf O O O Hf Hf O O Hf O O O Hf O O Hf O O O Hf O O O Pr O Sc Pr O O O O Sc O O Pr O Pr O O Pr O Pr O", "tags": "11101001111001111000000001101101110011010000100011111010011010010000101122212222121121212211212111112211211111222112112211221221122212111222122111111111111111111111", "positions_angstrom": [[0.388, 7.582, 12.666], [8.635, 9.993, 11.977], [6.002, 6.202, 9.273], [5.727, 4.44, 7.541], [4.072, 8.201, 11.898], [9.86, 3.636, 6.141], [4.069, 10.345, 7.879], [7.932, 7.382, 10.697], [0.415, 1.642, 12.015], [6.728, 3.702, 9.716], [4.947, 8.279, 13.201], [3.89, 1.062, 5.537], [5.192, 7.603, 6.325], [6.186, 1.196, 11.15], [1.084, 5.622, 10.785], [3.239, 5.756, 9.297], [1.724, 6.323, 9.426], [2.062, 2.992, 5.89], [9.553, 6.292, 6.299], [6.739, 4.906, 8.698], [4.602, 10.347, 6.334], [10.162, 10.208, 6.767], [0.714, 2.523, 8.077], [4.682, 3.587, 5.453], [3.867, 2.398, 7.796], [8.439, 9.008, 13.176], [2.033, 1.336, 12.556], [0.279, 1.008, 5.969], [9.018, 2.428, 9.674], [8.436, 8.52, 9.629], [3.622, 2.554, 6.176], [1.624, 7.834, 10.127], [4.79, 1.266, 12.084], [7.789, 6.15, 11.78], [6.201, 0.14, 6.502], [4.479, 6.776, 9.169], [1.412, 7.045, 11.558], [0.647, 1.306, 10.443], [4.22, 1.172, 8.821], [3.179, 1.102, 10.062], [7.399, 4.626, 5.565], [4.439, 8.884, 5.627], [8.222, 4.952, 8.012], [5.248, 6.187, 5.53], [5.668, 1.222, 9.605], [1.017, 6.368, 8.006], [5.783, 4.693, 5.948], [9.318, 7.638, 8.634], [8.647, 6.316, 13.231], [10.073, 6.776, 13.878], [3.2, 9.618, 11.856], [3.256, 0.71, 11.631], [9.67, 0.66, 12.514], [8.778, 4.847, 6.465], [7.1, 10.432, 11.49], [7.301, 9.563, 7.004], [8.658, 9.953, 6.226], [0.388, 5.41, 14.224], [2.848, 7.122, 12.329], [10.303, 7.266, 7.39], [7.167, 2.415, 11.703], [10.142, 0.188, 8.321], [4.367, 7.405, 7.695], [8.018, 3.337, 10.606], [7.586, 9.566, 8.607], [0.325, 8.695, 6.736], [10.347, 1.604, 9.088], [0.586, 2.57, 6.461], [-0.06, 3.087, 12.449], [6.732, 8.081, 6.602], [9.298, 9.494, 10.586], [4.488, 7.876, 10.371], [8.901, 10.344, 20.891], [5.402, 7.622, 21.09], [1.902, 9.096, 22.476], [7.109, 8.979, 18.915], [3.644, 2.7, 22.9], [10.648, 1.259, 21.37], [5.395, 5.092, 20.893], [10.648, 6.508, 21.377], [0.764, 10.2, 14.675], [5.404, 9.095, 22.48], [10.697, 8.925, 18.989], [8.856, 6.22, 17.231], [7.15, 1.258, 21.377], [10.294, 7.673, 15.203], [7.147, 2.697, 22.905], [4.232, 4.639, 14.01], [10.652, 10.391, 22.843], [1.9, 7.621, 21.088], [5.533, 6.168, 17.212], [8.852, 4.849, 18.724], [1.898, 2.372, 21.084], [9.017, 0.878, 17.228], [8.896, 3.844, 22.481], [1.89, 10.05, 18.744], [3.632, 0.968, 19.231], [1.96, 3.437, 17.372], [7.179, 2.126, 17.416], [5.313, 0.782, 17.262], [1.896, 3.844, 22.477], [7.155, 10.391, 22.853], [10.629, 6.254, 19.212], [8.871, 3.395, 17.02], [3.651, 7.952, 22.9], [7.047, 4.203, 14.623], [5.482, 3.32, 17.136], [5.504, 4.805, 18.729], [10.644, 2.298, 17.504], [3.609, 7.402, 17.508], [10.648, 2.697, 22.901], [3.649, 6.508, 21.375], [8.9, 7.622, 21.089], [3.718, 2.264, 17.579], [1.891, 4.82, 18.844], [8.898, 2.375, 21.088], [10.623, 7.455, 17.522], [3.473, 2.496, 15.503], [3.654, 10.394, 22.851], [10.653, 7.949, 22.904], [10.575, 3.731, 18.96], [8.938, 10.095, 18.814], [5.407, 10.342, 20.895], [5.4, 2.371, 21.091], [3.563, 6.897, 15.517], [8.902, 9.095, 22.478], [7.149, 6.507, 21.378], [3.628, 6.211, 19.171], [6.969, 8.326, 15.557], [3.649, 1.258, 21.374], [7.139, 5.14, 22.854], [1.906, 10.343, 20.89], [1.922, 0.911, 17.2], [5.396, 3.846, 22.479], [7.16, 6.216, 19.233], [10.677, 0.98, 19.202], [5.294, 10.022, 18.846], [8.89, 5.094, 20.896], [7.153, 7.948, 22.905], [1.896, 5.093, 20.894], [7.166, 7.554, 17.459], [10.641, 5.14, 22.85], [3.644, 5.143, 22.851], [5.188, 8.714, 17.226], [9.019, 9.879, 15.18], [3.688, 10.294, 14.953], [5.571, 9.937, 15.569], [5.428, 2.765, 14.211], [1.897, 8.608, 17.081], [0.474, 2.503, 15.446], [6.969, 1.028, 15.35], [1.767, 6.057, 17.237], [1.994, 1.113, 15.116], [3.555, 8.914, 19.052], [7.176, 1.0, 19.144], [9.252, 3.721, 14.39], [7.198, 3.654, 18.915], [2.388, 4.667, 15.256], [8.534, 4.759, 11.186], [3.756, 3.727, 19.007], [5.768, 6.315, 14.391], [8.977, 8.734, 17.266], [2.315, 8.538, 14.475], [6.299, 5.894, 12.175]]}, "notes_on_the_results": {"known_limit": "Where our DFT code holds a lanthanide's 4f shell in the core, it uses pslibrary's PAW files with an added f projector. That projector was set by agreement with VASP, so a repeat in VASP isn't wholly independent. "}, "run_times": ["melt and quench of 2 cells with the learned potential PET-MAD, 64 runs (164 atoms): 2,229 to 6,141 s each on 4 vCPUs (AMD EPYC, Intel Xeon).", "r²SCAN relaxation in our DFT code, 128 runs (164 atoms): 141 to 1,591 s each on 16 vCPUs (AMD EPYC, Intel Xeon).", "HSE06 single point in our DFT code, 4 runs (164 atoms): 401 to 1,098 s each on 16 vCPUs (AMD EPYC, Intel Xeon)."]}